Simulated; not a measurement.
{"material": "amorphous Al₅₄Sc₂₈La₁₈ oxide", "family": "amorphous high-κ oxides", "design": {"base": "Al", "second": "Sc", "second_percent": 28, "third": "La", "third_percent": 18, "fourth": null, "fourth_percent": 0, "nitrogen": 0}, "nominal_atomic_percent": {"Al": 21.6, "La": 7.2, "O": 60.0, "Sc": 11.2}, "method": "One cell of this glass, which learned potentials quenched from the melt and DFT then relaxed. One cell's values scatter about the glass's. Springs kept the hot anions from pairing. So fast a quench leaves more disorder than a real glass has, and the composition may really crystallise or unmix. VASP then calculated the cells in r²SCAN+rVV10 at one k-point, without spin. A cell counts as relaxed if no force is over 0.15 eV/Å. A learned potential proposes how the ions follow a strain or a field, and directions in which it slides are pinned. That can leave one cell's modulus a fifth too high. The moduli are Voigt's averages, an upper bound. Neighbours are counted within 1.32 times the cation's usual distance to its three nearest anions, and their means are over the cations. The mean bond length averages each kind of bond's median. The formation energy is from the elements' crystals and molecules, whose runs had their own cutoff and k-meshes, with no correction. The electrons' responses are plain r²SCAN's. The spectrum is of independent electrons on a finer mesh, with the empty bands raised by HSE06's shift. Tauc's line is fitted where α is 30,000 to 200,000 per cm, and no gap is given where it ends well below the cells' lowest transitions. The index is at 633 nm, from ε∞ in a finite field, with that spectrum's dispersion.", "check_against_measurements": {"summary": "Against measurements on dense films and bulk glasses of oxides and oxynitrides, this method's mean error, and its root-mean-square error in a change, were: density 1% low and 5% (45 cases); Young's modulus 18% low and 21% (29 cases); index 1% high and 3% (34 cases); dielectric constant κ 3% low and 37% (76 cases); Tauc gap 13% low and 23% (31 cases, and 1 with no value). Over amorphous materials of all sorts, they were 1% high and 2% for 50 bond lengths, and 1% high and 13% for 53 coordination numbers. No formation energy or thermal conductivity was compared.", "properties": {"density": {"bar": "met", "least_change_taken_as_resolved": "12%"}, "Young's modulus": {"bar": "missed, with an error in a change of 21% (23% among films), against a bar of 11% and 64% for predicting no change", "least_change_taken_as_resolved": "26%"}, "refractive index": {"bar": "missed, with an error in a change of 4.1% among films, against a bar of 3.5% and 19% for predicting no change", "least_change_taken_as_resolved": "7%"}, "dielectric constant κ": {"bar": "missed, with an error in a change of 37% (45% among films), against a bar of 15% and 90% for predicting no change", "least_change_taken_as_resolved": "57%"}, "Tauc gap": {"bar": "missed, with an error in a change of 23%, against a bar of 9% and 39% for predicting no change", "least_change_taken_as_resolved": "26%"}, "mean bond length": {"bar": "missed, with an error in a change of 2.7% among films, against a bar of 2% and 22% for predicting no change", "least_change_taken_as_resolved": "4%"}, "mean coordination number": {"bar": "missed, with an error in a change of 13% (15% among films), against a bar of 10% and 69% for predicting no change", "least_change_taken_as_resolved": "17%"}}}, "atoms_in_the_cell": {"Al": 22, "La": 7, "O": 60, "Sc": 11}, "density_g_per_cm3": 4.009, "youngs_modulus_gpa": 100.343, "mean_coordination": 5.25, "mean_bond_length_angstrom": 2.061, "formation_energy_ev_per_atom": -3.464, "static_dielectric_constant": 13.473, "refractive_index": 1.858, "tauc_gap_ev": 5.769, "bulk_modulus_gpa": 80.882, "shear_modulus_gpa": 38.795, "electronic_dielectric_constant": 3.372, "hse06_gap_between_levels_at_gamma_ev": 5.379, "failures": [], "structure_from_the_learned_potential": {"cubic_cell_side_angstrom": 10.756, "positions_angstrom": {"Al": [[6.49, 10.442, 1.231], [1.86, 5.497, 4.409], [1.208, 10.209, 8.287], [2.456, 2.7, 3.044], [8.197, 2.019, 1.327], [5.729, 7.944, 2.52], [4.367, 6.375, 6.551], [2.671, 2.633, 5.695], [4.792, 4.229, 4.708], [6.996, 5.001, 2.652], [7.066, 0.781, 6.432], [6.311, 6.46, 10.752], [2.945, 5.503, 9.41], [1.091, 9.482, 0.661], [8.734, 9.087, 6.274], [2.282, 2.704, 8.747], [0.925, 1.531, 1.037], [2.776, 8.245, 3.104], [0.578, 7.474, 9.445], [6.182, 8.748, 8.155], [6.519, 1.86, 3.642], [1.617, 0.031, 4.877]], "La": [[4.762, 2.788, 0.494], [9.935, 3.605, 3.433], [5.783, 3.709, 7.829], [4.443, 9.702, 5.989], [9.166, 10.071, 3.366], [8.721, 1.238, 9.309], [10.493, 4.7, 7.262]], "O": [[10.304, 8.727, 5.576], [7.968, 0.32, 0.652], [9.72, 3.141, 5.791], [0.248, 5.585, 3.522], [3.309, 7.771, 6.21], [5.774, 5.167, 5.98], [1.444, 2.05, 10.153], [8.176, 1.531, 3.077], [6.108, 0.87, 4.994], [10.028, 8.061, 2.911], [2.837, 1.446, 1.698], [7.901, 8.366, 4.881], [1.977, 10.374, 6.618], [6.201, 10.365, 7.366], [8.638, 0.096, 5.981], [1.949, 9.211, 4.273], [5.837, 4.89, 1.116], [6.255, 3.614, 3.782], [9.569, 3.594, 9.232], [6.993, 5.319, 9.376], [6.563, 7.794, 9.593], [8.134, 8.743, 7.867], [4.901, 10.199, 0.488], [7.15, 2.623, 10.597], [1.739, 3.615, 4.527], [2.573, 9.05, 1.535], [2.274, 7.072, 9.797], [4.127, 5.596, 8.143], [10.59, 0.519, 8.155], [4.399, 9.047, 8.486], [0.116, 0.788, 4.535], [3.849, 3.816, 2.953], [4.34, 2.966, 5.92], [0.708, 8.531, 8.072], [0.888, 6.273, 5.796], [0.348, 10.731, 1.569], [10.135, 5.078, 0.83], [7.816, 6.405, 0.975], [4.445, 8.9, 3.364], [5.833, 7.612, 6.717], [2.794, 1.281, 4.405], [8.644, 6.178, 6.558], [2.621, 6.545, 3.038], [1.618, 4.401, 8.932], [5.683, 1.067, 2.239], [1.662, 2.407, 7.1], [10.025, 6.378, 9.039], [8.075, 3.756, 1.895], [3.33, 4.76, 0.212], [0.005, 8.191, 0.198], [1.046, 3.035, 2.01], [1.942, 9.971, 9.906], [5.848, 6.373, 3.336], [7.45, 2.096, 7.498], [6.967, 9.12, 2.241], [4.943, 7.345, 0.954], [9.872, 2.171, 0.664], [3.492, 5.404, 5.212], [4.004, 2.664, 9.029], [8.314, 5.644, 3.804]], "Sc": [[0.351, 3.798, 10.563], [8.267, 4.438, 10.704], [9.855, 6.898, 4.543], [1.386, 8.173, 6.222], [8.183, 6.827, 8.438], [7.058, 6.566, 5.267], [3.744, 8.735, 10.22], [10.245, 1.373, 6.308], [4.012, 5.593, 1.866], [3.906, 10.649, 2.169], [9.707, 6.884, 1.407]]}}, "structure_relaxed_by_dft": {"cubic_cell_side_angstrom": 10.775, "positions_angstrom": {"Al": [[6.501, 10.461, 1.232], [1.87, 5.507, 4.411], [1.198, 10.224, 8.304], [2.464, 2.697, 3.052], [8.215, 2.017, 1.327], [5.742, 7.966, 2.538], [4.369, 6.397, 6.55], [2.672, 2.632, 5.711], [4.796, 4.238, 4.717], [7.012, 4.998, 2.666], [7.075, 0.78, 6.432], [6.33, 6.485, 0.004], [2.955, 5.515, 9.427], [1.105, 9.494, 0.666], [8.748, 9.107, 6.286], [2.293, 2.71, 8.769], [0.92, 1.531, 1.036], [2.781, 8.266, 3.117], [0.588, 7.485, 9.467], [6.187, 8.758, 8.16], [6.524, 1.865, 3.642], [1.613, 0.032, 4.882]], "La": [[4.771, 2.795, 0.499], [9.957, 3.603, 3.439], [5.793, 3.732, 7.84], [4.435, 9.737, 6.015], [9.193, 10.081, 3.38], [8.717, 1.24, 9.321], [10.52, 4.72, 7.283]], "O": [[10.314, 8.746, 5.58], [7.978, 0.322, 0.643], [9.762, 3.16, 5.811], [0.25, 5.596, 3.529], [3.309, 7.797, 6.212], [5.784, 5.181, 5.985], [1.459, 2.056, 10.177], [8.184, 1.532, 3.08], [6.114, 0.877, 4.997], [10.031, 8.061, 2.923], [2.85, 1.446, 1.708], [7.912, 8.375, 4.9], [1.962, 10.395, 6.631], [6.22, 10.372, 7.363], [8.653, 0.097, 5.993], [1.941, 9.228, 4.282], [5.863, 4.908, 1.13], [6.259, 3.623, 3.785], [9.58, 3.597, 9.245], [7.0, 5.337, 9.397], [6.562, 7.811, 9.607], [8.139, 8.75, 7.873], [4.913, 10.21, 0.492], [7.153, 2.631, 10.625], [1.757, 3.624, 4.533], [2.586, 9.067, 1.542], [2.288, 7.088, 9.811], [4.122, 5.612, 8.144], [10.596, 0.515, 8.174], [4.407, 9.077, 8.493], [0.112, 0.798, 4.546], [3.854, 3.823, 2.95], [4.342, 2.978, 5.928], [0.702, 8.545, 8.09], [0.901, 6.291, 5.797], [0.355, 10.745, 1.574], [10.143, 5.061, 0.838], [7.849, 6.422, 0.957], [4.45, 8.917, 3.374], [5.835, 7.621, 6.723], [2.793, 1.282, 4.417], [8.668, 6.192, 6.577], [2.625, 6.563, 3.045], [1.626, 4.405, 8.96], [5.693, 1.07, 2.234], [1.666, 2.408, 7.123], [10.049, 6.39, 9.066], [8.089, 3.757, 1.898], [3.366, 4.785, 0.207], [0.029, 8.19, 0.211], [1.046, 3.024, 2.026], [1.942, 9.981, 9.921], [5.874, 6.385, 3.341], [7.45, 2.091, 7.507], [6.976, 9.15, 2.259], [4.964, 7.361, 0.969], [9.89, 2.169, 0.661], [3.507, 5.428, 5.206], [4.021, 2.685, 9.045], [8.333, 5.645, 3.807]], "Sc": [[0.344, 3.798, 10.578], [8.274, 4.448, 10.722], [9.874, 6.902, 4.557], [1.381, 8.194, 6.232], [8.202, 6.847, 8.458], [7.077, 6.574, 5.276], [3.752, 8.759, 10.226], [10.263, 1.378, 6.323], [4.025, 5.608, 1.873], [3.916, 10.666, 2.171], [9.742, 6.873, 1.417]]}}, "run_times": ["melt and quench on the learned potential PET-MAD-S 1.6 (with VASP's single points, to correct its pressure), 6 runs (100 atoms): 4,885 to 7,378 s each on 4 vCPUs (AMD EPYC).", "r²SCAN+rVV10 relaxation in VASP, 6 runs (100 atoms): 449 to 1,501 s each on 16 vCPUs (AMD EPYC).", "r²SCAN response to a field in VASP, 4 runs (100 atoms): 1,866 to 3,289 s each on 16 vCPUs (AMD EPYC, Intel Xeon).", "r²SCAN+rVV10 force constants in VASP, 4 runs (100 atoms): 665 to 1,158 s each on 16 vCPUs (AMD EPYC, Intel Xeon).", "r²SCAN+rVV10 elastic constants in VASP, 6 runs (100 atoms): 1,132 to 1,571 s each on 16 vCPUs (AMD EPYC, Intel Xeon).", "HSE06 levels in VASP, 4 runs (100 atoms): 176 to 340 s each on 16 vCPUs (AMD EPYC, Intel Xeon).", "r²SCAN optical spectrum in VASP, 4 runs (100 atoms): 724 to 946 s each on 16 vCPUs (AMD EPYC, Intel Xeon)."]}